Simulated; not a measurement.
{"formula": "La3Rh4Al7", "space_group": "C2/m", "property": "orbital make-up of the electronic states", "method": {"name": "r²SCAN, with Löwdin's projections of the states", "program": "our DFT code", "known_error": "In our tests on 61 crystals, our DFT code and VASP agreed within 0.05 eV on a centre and 1 point on a share nine times in ten, but another choice of orbitals often changes a share by 10 to 60% of itself, and typically moves a centre by 0.1 eV, or by 0.3 for an early metal's d and 0.7 for a metal's p."}, "notes": ["Our DFT code projects the states on free atoms' orbitals, made orthogonal by Löwdin's method, and our own script averages over energy, so counts and shares are approximate.", "A shell's centre is the mean energy of the middle 80% of its filled states, over all its element's atoms, and its marks are the means around their 10% and 90% points. Its count includes its share of the bonds, so a formally empty shell has one too.", "Energies are from the Fermi level, and states are counted down to −12 eV, or −17 for La 5d and Al 3p. A shell may have gaps between its marks, so its centre is a mean and needn't be a level. Weight in a distant band can pull a mark far out, and the centre too.", "Densities of states are of both spins, and are converged to about 5%, except beside narrow peaks and in dips. Those at the Fermi level are averaged over about 0.1 eV, so beside a steep edge they take in its tail.", "The rest of the states lies in shells that aren't named, such as most elements' outer s, or in no orbital, as between the atoms. Most metals' empty p shells aren't projected on, so their neighbours' counts and shares take in part of that weight.", "The d shell of La is wide enough to take in part of the neighbours' states, so its weight in the filled states and at the Fermi level can be too high.", "The f shell of La is empty in the free atom, so its count is mixed in from other states, and its weight in the filled states and at the Fermi level depends much on the projection."], "values": {"filled_shells": {"La 5d": {"electrons_per_atom": 2.3, "centre_eV": -2.57, "lower_mark_eV": -5.9, "upper_mark_eV": -0.4}, "La 4f": {"electrons_per_atom": 0.2, "centre_eV": -1.76, "lower_mark_eV": -4.0, "upper_mark_eV": -0.3}, "Rh 4d": {"electrons_per_atom": 8.4, "centre_eV": -2.59, "lower_mark_eV": -4.1, "upper_mark_eV": -1.3}, "Al 3p": {"electrons_per_atom": 2.0, "centre_eV": -3.08, "lower_mark_eV": -7.7, "upper_mark_eV": -0.5}}, "states_at_the_fermi_level_per_eV_per_atom": 0.51, "mean_states_per_eV_per_atom_in_ranges_from_the_fermi_level": {"−1.5 to 0 eV": 0.58, "−0.3 to 0 eV": 0.46, "0 to 0.3 eV": 0.52, "0 to 1.5 eV": 0.51}, "shares_at_the_fermi_level_percent": {"Al 3p": 37, "La 5d": 25, "Rh 4d": 23, "La 4f": 3, "the rest": 12}, "states_at_the_fermi_level_per_eV_per_atom_of_its_element": {"La 5d": 0.61, "La 4f": 0.073, "Rh 4d": 0.41, "Al 3p": 0.38}}, "structure": {"cell": {"a": 15.55, "b": 4.319, "c": 9.713, "beta": 124.7}, "sites": [["La", "2a", 0, 0, 0], ["La", "4i", 0.3058, 0, 0.3002], ["Rh", "4i", 0.1055, 0, 0.8329], ["Rh", "4i", 0.3353, 0, 0.7079], ["Al", "2c", 0, 0, 0.5], ["Al", "4i", 0.151, 0, 0.42], ["Al", "4i", 0.3157, 0, 0.9822], ["Al", "4i", 0.4937, 0, 0.7061]], "relaxed_in": "r²SCAN", "starting_structure": "a calculated one from the Alexandria database"}, "ground_state": {"method": "r²SCAN", "program": "our DFT code", "energy_above_hull_meV_per_atom": 86, "magnetic_order": "none"}, "notes_on_the_results": {"notes": ["Within 1.5 eV of the Fermi level the density of states, per eV and atom and averaged over about 0.1 eV, is highest (0.68) at −0.60 eV. Within 1.5 eV of the Fermi level it is lowest (0.43) at −0.20 eV."]}, "run_times": {"this_property": ["Our DFT code, r²SCAN single point with density of states (14 atoms, 9×9×9 k-mesh, 17×17×17 k-mesh for the density of states): 2.7 min on 16 vCPUs (AMD EPYC)."]}}